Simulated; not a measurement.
{"formula": "NdH2Br", "space_group": "R-3m", "property": "effective masses", "method": {"name": "r²SCAN+rVV10 without spin–orbit coupling or phonons, as the bare bands' conductivity masses, averaged over each edge's carriers at 300 K", "program": "Our DFT code and BoltzTraP2 26.3.1", "known_error": "We have no test with 4f electrons in the core, and in our tests against HSE06 with spin–orbit coupling, r²SCAN's mean masses were 8% off for the electrons of 12 semiconductors and 13% off for the holes of nine, which were mostly too light."}, "notes": ["A carrier's mass is the harmonic mean over directions.", "The distance to the next band is the least at one k-point, among the states within 0.1 eV of the edge.", "Real 4f levels, which are left out, can lie within the gap, and then take the place of a band edge.", "Values are capped at 50 mₑ. A heavier mass is only rough, and the interpolation's noise can make it far too light.", "Coordinates of k are in the reciprocal axes of the conventional cell.", "The remaining notes are on the crystal's structure and ground state.", "Nd is calculated as trivalent, with its 4f electrons held in the core, so their moment and levels are left out. Its PAW file is pslibrary's, regenerated with an added f projector that was set by agreement with VASP.", "The gap in r²SCAN+rVV10 is usually too narrow, but the 4f levels that are left out, above all Pr's and Tb's, can really lie inside a wide gap, and make the real one narrower still."], "structure": {"cell": {"a": 3.916, "c": 31.342}, "sites": [["Nd", "6c", 0, 0, 0.113], ["H", "6c", 0, 0, 0.1874], ["H", "6c", 0, 0, 0.4533], ["Br", "6c", 0, 0, 0.2833]], "relaxed_in": "r²SCAN+rVV10", "starting_structure": "a calculated one, made by putting other elements into a structure from the Materials Project or the Crystallography Open Database and relaxing it with the learned potential PET-OMat"}, "values": {"electron_mass_mₑ": 0.83, "electron_masses_by_direction_mₑ": {"in the ab plane": 0.71, "along c": 1.3}, "electron_density_of_states_mass_mₑ": 2.8, "effective_density_of_conduction_states_at_300_K_per_cm3": 1.2e+20, "conduction_bottom_at": "near k = (0.09, 0.09, 0)", "distance_to_the_next_conduction_band_eV": 0.27, "hole_mass_mₑ": 0.29, "hole_masses_by_direction_mₑ": {"in the ab plane": 0.19, "along c": "over 50"}, "hole_density_of_states_mass_mₑ": 0.73, "effective_density_of_valence_states_at_300_K_per_cm3": 1.6e+19, "valence_top_at": "Γ", "distance_to_the_next_valence_band_eV": 1.49}, "ground_state": {"method": "r²SCAN+rVV10", "program": "our DFT code", "energy_above_hull_meV_per_atom": 0, "magnetic_order_without_4f_moments": "none"}, "notes_on_the_results": {"notes": ["Holes, whose edge lies at Γ: 0.19 mₑ in the ab plane and 160 along c, with a harmonic mean of 0.29. Their density-of-states mass, with all bands and valleys, is 0.73 mₑ. At the edge's own wavevector, the next band lies 1.79 eV lower. Among the states within 0.1 eV of the edge, that vertical distance falls to about 1.49 eV."]}, "run_times": {"this_property": ["Our DFT code, r²SCAN+rVV10 single point with band energies, 2 runs (8 atoms, 100 k-points): 8 s (bands at 1 k-point) and 9 s (bands at 49 k-points) on 4 vCPUs (Intel Xeon).", "Our DFT code, r²SCAN+rVV10 single point with band energies, 5 runs (8 atoms, 100 k-points): from 4 s (bands at 260 k-points) to 13 s (bands at 320 k-points) on 16 vCPUs, summing to 42 s.", "BoltzTraP2, band interpolation and Boltzmann transport (8 atoms, 5 bands, 770 irreducible k-points): 35 s on 4 vCPUs (Intel Xeon).", "Together these used 15 vCPU-minutes."]}}